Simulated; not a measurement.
{"formula": "AlNbO4", "space_group": "C2/m", "property": "barrier to an ion's migration", "of": {"ion": "O", "charge": -2, "mechanism": "vacancy", "path": "the easiest that leads in all three directions"}, "method": {"name": "r²SCAN in a supercell, on paths from nudged elastic bands in the learned potential PET-MAD", "program": "The DFT code, with UPET 0.3.1 and ASE 3.30 for the paths", "known_error": "For doubly charged ions in crystals without moments we have compared only four barriers with measurements, which plain r²SCAN missed by 0.1 to 0.3 eV, three of them too low."}, "notes": ["The barrier is the least energy, above the lowest form of one isolated vacancy, at which the hops that were found join into one network in three directions. The energy to make the vacancy, its binding to other defects, and zero-point motion are left out.", "The supercell has 72 atoms and repeats every 9.3 Å, with the crystal's lattice held. The vacancy is made by removing O²⁻, against a uniform background charge, so no polaron goes with it.", "The potential's own values come from structures that the learned potential PET-MAD relaxed and DFT didn't. The potential was trained on r²SCAN, and has no notion of charge.", "The limiting hop is that of DFT's path, and needn't be the one that sets the potential's own barrier.", "An element's sites are numbered in the order in which the structure lists them.", "Fixed settings of the search for hops, unless a run says otherwise: BFGS relaxes the defect's forms to 0.015 eV/Å or for 150 steps, whichever comes first. A band starts with 5 to 9 images between its ends, and has springs of 1 eV/Å² and the improved tangent. FIRE moves it to 0.3 eV/Å or for 25 steps, and then, with its top image climbing and looser limits for the others, to 0.04 eV/Å or for 80 steps. A band that passes a resting place is split there. A top image that hasn't settled is then moved on its own, by BFGS. A hop is given up if its ends relax to other places, if over 0.12 eV/Å is left on its top image, or if an atom jumps over 2.2 Å between images. In a larger cell BFGS relaxes each form and saddle to 0.01 eV/Å or for 110 steps, with a saddle kept from moving along its band. Any band still running 120 minutes into the search is stopped, and so is any relaxation at 180 minutes.", "Fixed settings of DFT's correction of a hop: it takes up to 10 quasi-Newton steps, which start from the potential's force constants and move no atom over 0.2 Å. They end once the next is predicted to change the energy by under 0.02 eV, or 0.06 after the last that is allowed, and that change is added. A saddle whose first forces reach 0.15 eV/Å (rms) is also tested by a step off it, if any step is left.", "The remaining notes are on the crystal's structure and ground state.", "In a wide-gap oxide of Ti, V, Nb, Ta, Mo or W, the gap in r²SCAN is typically 0 to 15% below the measured edge of absorption, by our tests."], "caution": "Some of these results are doubtful; see the notes after them.", "values": {"barrier_in_all_three_directions_eV": 1.77, "hops_calculated_in_DFT": [{"between": "O2 and O4", "length_Å": 2.82, "saddle_above_the_lowest_form_eV": 1.3}, {"between": "O2 and O1", "length_Å": 2.9, "direction": "along [102]", "saddle_above_the_lowest_form_eV": 1.72}, {"between": "O2 and O4", "length_Å": 2.68, "direction": "in the ac plane", "saddle_above_the_lowest_form_eV": 1.77}, {"between": "O2 and O1", "length_Å": 2.67, "direction": "in the ac plane", "saddle_above_the_lowest_form_eV": 1.94}, {"between": "O3 and O2", "length_Å": 2.83, "saddle_above_the_lowest_form_eV": 2.06}], "energy_above_the_lowest_form_eV": {"O3": 0.0, "O2": 0.04}, "neighbours_of_the_moving_ion": {"at_the_limiting_saddle": "1 Al at 1.83 Å and 3 Nb at 2.23 to 2.58 Å", "nearest_other_atom_there": "O at 2.54 Å", "nearest_Al_there_had_they_not_moved": "1.72 Å", "nearest_Al_when_it_is_on_its_lattice_site": "1 at 1.95 Å"}, "by_the_learned_potential_alone": {"barrier_in_all_three_directions_without_size_correction_eV": null, "energies_along_the_limiting_hop_without_size_correction_eV": [0.22, 0.39, 0.84, 1.38, 1.75, 1.23, 0.88], "limiting_hop_bows_by_Å": 0.4}}, "structure": {"cell": {"a": 12.135, "b": 3.766, "c": 6.482, "beta": 107.77}, "sites": [["Al", "4i", 0.2021, 0, 0.3235], ["Nb", "4i", 0.1047, 0, 0.7369], ["O", "4i", 0.0572, 0, 0.3624], ["O", "4i", 0.1409, 0, 0.0265], ["O", "4i", 0.2631, 0, 0.6418], ["O", "4i", 0.3575, 0, 0.2964]], "relaxed_in": "r²SCAN", "starting_structure": "a calculated one from the Materials Project"}, "ground_state": {"method": "r²SCAN", "program": "dft", "energy_above_hull_meV_per_atom": 0, "magnetic_order": "none"}, "notes_on_the_results": {"notes": ["As the potential relaxes it in this supercell, without DFT, the vacancy is lowest at O3. It is 0.22 eV higher at O2, 0.82 eV higher at O1 and 0.86 eV higher at O4.", "The path also needs 3 other kinds of hop, with lower saddles, which this calculation left to the potential.", "The barrier isn't corrected for the strain between the defect and its periodic copies, which is often worth 0.1 eV. The potential's correction, from a cell of 288 atoms (14.8 Å), wasn't applied, since its energies, on structures that it relaxed and DFT didn't, shift there against each other by up to 0.36 eV, which is more than strain would explain, so the cell's size may matter more than usual. By a sum over point charges, the charge's interaction with its copies makes the barrier too high by about 0.5 eV divided by the static permittivity, which wasn't calculated.", "On the potential's vacancy and saddle, r²SCAN found forces of 0.23 eV/Å (rms). Relaxing them in r²SCAN moved atoms by up to 0.08 Å. That took 1 step for the vacancy and 1 step for the saddle.", "The easiest path, which crosses the crystal along b, takes 0.84 eV, by a calculation that rests partly on structures which only the potential relaxed.", "The potential's own barrier has no value, since the vacancy's forms shift against each other by 0.25 eV between supercells of 72 and 288 atoms. Taken as they stand, its energies give 1.83 eV in this supercell.", "In the supercell the potential has 0.91 eV for the saddle that limits its own easiest path, and on the same structures, with no atom moved, a second potential, PET-OMat, has 1.04 eV.", "The search follows a limited number of forms and hops, and can miss a lower path. Of 25 candidate hops, 9 were followed to a saddle."]}, "run_times": {"this_property": ["The learned potential PET-MAD, relaxations and nudged elastic bands for a vacancy's hops (71 atoms, at least 9 paths, minima and saddles relaxed again with 287 atoms): 9.8 min on 16 vCPUs (AMD EPYC).", "The learned potential PET-MAD, finite-difference Hessian to precondition DFT's steps, 7 runs (71 atoms): 49 to 68 s each on 4 vCPUs (AMD EPYC), summing to 6.7 min.", "r²SCAN single point, 19 runs (71 atoms, 1 k-point, charged cell): 10 to 15 s each on 4 vCPUs (AMD EPYC), summing to 3.8 min.", "Together these used 3.3 vCPU-hours."]}}